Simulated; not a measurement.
{"formula": "Rb2SmYSe4", "space_group": "P2/m", "property": "electric field gradients and quadrupole couplings", "method": {"name": "r²SCAN+rVV10", "program": "our DFT code", "known_error": "In our tests on 74 crystals, 83 quadrupole couplings of various elements lay typically 10% from the measured ones, and within 25% four times in five, though small ones can be far off."}, "notes": ["The gradients are for atoms at rest. Vzz is the tensor's principal value of largest size. A coupling is the size of eQVzz/h, for the isotope's tabulated quadrupole moment Q (Stone, IAEA, INDC(NDS)-0833, 2021). A site's number counts its element's sites in the structure's order.", "Any hyperfine field from the 4f moments of Sm is left out.", "The remaining notes are on the crystal's structure and ground state.", "Sm is calculated as trivalent, with its 4f electrons held in the core, so their moment and levels are left out. Its PAW file is pslibrary's, regenerated with an added f projector that was set by agreement with VASP.", "Sm's empty 4f level may really lie below the conduction band, and narrow the gap.", "The gap in r²SCAN+rVV10 is usually too narrow, unless a real 4f level lies inside it."], "values": {"sites": {"Rb1": {"Vzz_1e21_V_per_m2": -4.99, "asymmetry": 0.04, "Vzz_axis": "at 46° to its shortest bond (to Se)", "isotope": "87Rb", "quadrupole_coupling_size_MHz": 16.1, "highest_NQR_line_MHz": 8.05}, "Rb2": {"Vzz_1e21_V_per_m2": -5.33, "asymmetry": 0.05, "Vzz_axis": "at 45° to its shortest bond (to Se)", "isotope": "87Rb", "quadrupole_coupling_size_MHz": 17.2, "highest_NQR_line_MHz": 8.6}, "Sm": {"Vzz_1e21_V_per_m2": null}, "Y": {"Vzz_1e21_V_per_m2": 1.25, "asymmetry": 0.18}, "Se1": {"Vzz_1e21_V_per_m2": 1.27, "asymmetry": 0.41}, "Se2": {"Vzz_1e21_V_per_m2": -1.32, "asymmetry": 0.58}}}, "structure": {"cell": {"a": 7.342, "b": 4.239, "c": 8.272, "beta": 107.2}, "sites": [["Rb", "1a", 0, 0, 0], ["Rb", "1e", 0.5, 0.5, 0], ["Sm", "1f", 0, 0.5, 0.5], ["Y", "1g", 0.5, 0, 0.5], ["Se", "2m", 0.2375, 0, 0.7004], ["Se", "2n", 0.2711, 0.5, 0.3014]], "relaxed_in": "r²SCAN+rVV10", "starting_structure": "a calculated one from the Alexandria database"}, "ground_state": {"method": "r²SCAN+rVV10", "program": "our DFT code", "energy_above_hull_meV_per_atom": 2, "magnetic_order_without_4f_moments": "none"}, "notes_on_the_results": {"notes": ["In 10²¹ V/m², Vzz comes out as +3.06 (asymmetry 0.24) at Sm. That isn't given as a value, since the 4f electrons are frozen as a round shell, which leaves out their own gradient."]}, "run_times": {"this_property": ["Our DFT code, r²SCAN+rVV10 single point with electric field gradients (8 atoms, 168 k-points): 35 s on 4 vCPUs (Intel Xeon)."]}}